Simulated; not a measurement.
{"formula": "La2CoGe3", "space_group": "Fmmm", "property": "magnetic ground state among collinear orders", "method": {"name": "r²SCAN", "program": "our DFT code", "known_error": "On metals of V to Ni other than oxides and halides in our tests, it told rightly whether a magnet has a net moment or is an antiferromagnet in 82 of 96, made strong magnets' net moments 14% too large on average, and gave moments to 13 of 22 that have no magnetic order. Its competing phases and elements may have used any of our builds. Put on one zero, their energies agreed within 0.13 meV per atom in nine of ten, but about one magnetic run in fifty ended in another state."}, "notes": ["The moments are spins alone, and a site's is that within a sphere whose radius is about 0.4 of its atom's shortest bond.", "r²SCAN puts the magnetic metals Cr, Fe and Co too low in energy beside many of their compounds, so one that has been made can seem unstable, most of all where that element is among its competing phases.", "Plain r²SCAN's moments in the antiferromagnetic metals that we tested were about right where the measured ones are large, but 1 to 2 μB too high where those are about 2 μB or less. Plain r²SCAN also gives moments, small or large, to many metals that have no magnetic order."], "caution": "Some of these results are doubtful; see the notes after them.", "values": {"magnetic_order": "antiferromagnetic", "kind_of_order_is_decided_in_this_method": true, "net_moment_μB_per_formula_unit": 0.0, "site_moments_μB": {"Co": [1.35, -1.35]}, "list_of_orders": [{"order": "the ground state's order (spins opposed in all of the Co–Co pairs at 4.65 Å, none at 4.98 Å and all at 5.12 Å)", "energy_meV_per_magnetic_atom": -42}, {"order": "spins opposed in all of the Co–Co pairs at 4.65 Å, none at 4.98 Å and none at 5.12 Å", "energy_meV_per_magnetic_atom": -24}, {"order": "spins opposed in all of the Co–Co pairs at 4.65 Å, all at 4.98 Å and all at 5.12 Å", "energy_meV_per_magnetic_atom": -14.1}, {"order": "spins opposed in none of the Co–Co pairs at 4.65 Å, all at 4.98 Å and none at 5.12 Å", "energy_meV_per_magnetic_atom": -7.5}, {"order": "parallel spins", "energy_meV_per_magnetic_atom": 0}]}, "structure": {"cell": {"a": 8.459, "b": 8.789, "c": 14.552}, "sites": [["La", "8f", 0.25, 0.25, 0.25], ["La", "8h", 0, 0.2509, 0], ["Co", "8i", 0, 0, 0.1599], ["Ge", "8i", 0, 0, 0.3236], ["Ge", "16n", 0.2414, 0, 0.0866]], "relaxed_in": "r²SCAN", "starting_structure": "a calculated one from the Alexandria database"}, "ground_state": {"method": "r²SCAN", "program": "our DFT code", "energy_above_hull_meV_per_atom": 8}, "repeats": [{"of": "relaxation and ground state", "report": ["It gave no result. It was stopped before it finished."], "run_times": {"this_calculation": ["VASP, r²SCAN single point (12 atoms, 3×3×3 k-mesh, spin-polarised, light settings): 88 min on 4 vCPUs (AMD EPYC).", "The learned potential PET-OMat, finite-difference Hessian to precondition DFT's relaxation, 2 runs: 12 s (24 atoms) and 13 s (12 atoms) on 4 vCPUs (AMD EPYC).", "VASP, r²SCAN relaxation, with its SCF unconverged, 2 runs (12 atoms, 75 k-points, spin-polarised): 5.2 to 5.9 h each on 16 vCPUs.", "VASP, check of an input that wasn't run, unfinished: 2 s on 16 vCPUs (AMD EPYC).", "VASP, r²SCAN relaxation, unfinished (24 atoms, 180 k-points, spin-polarised): 10 h on 32 vCPUs (AMD EPYC).", "Together these used 504 vCPU-hours."]}}], "notes_on_the_results": {"notes": ["By their coarse meshes of k-points, the list's energies can be several meV off.", "Spins are opposed in all of the Co–Co pairs at 4.65 Å and in none at 4.98 Å. The spins form (011) layers 1.4 to 2.4 Å apart, two up and two down.", "This is the lowest state found from 18 collinear starts. The list's distances and energies, per Co, are from rougher runs with fewer k-points, on one structure close to the final one. With the two compared states relaxed and with the full k-points, this state lies 37 meV per Co below parallel spins. The list leaves out further states, from −3.3 up."]}}